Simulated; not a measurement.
{"formula": "C10H8N6O7", "space_group": "P-1", "property": "effective masses", "method": {"name": "r²SCAN+rVV10 without spin–orbit coupling or phonons, as the bare bands' conductivity masses, averaged over each edge's carriers at 300 K", "program": "The DFT code and BoltzTraP2 26.3.1", "known_error": "We have no test on crystals of molecules or on bands as narrow as its electrons', whose masses depend strongly on the functional, and whose real carriers often hop as small polarons."}, "notes": ["A carrier's mass is the harmonic mean over directions.", "The distance to the next band is the least at one k-point, among the states within 0.1 eV of the edge.", "A density-of-states mass gives the effective density of states at 300 K, and can lie under the conductivity mass where a band isn't parabolic.", "Values are capped at 50 mₑ. A heavier mass is only rough, and the interpolation's noise can make it far too light.", "Coordinates of k are in the reciprocal axes of the conventional cell."], "caution": "The crystal's structure or ground state is in some doubt; see the notes after the results.", "values": {"electron_mass_mₑ": 5.8, "electron_masses_by_direction_mₑ": {"at 5° from a": 2.5, "at 19° from b": 14, "at 19° from the normal to the ab plane": 19}, "electron_density_of_states_mass_mₑ": 4.9, "effective_density_of_conduction_states_at_300_K_per_cm3": 2.7e+20, "conduction_bottom_at": "zone-boundary point k = (0.5, 0, 0.5)", "distance_to_the_next_conduction_band_eV": 0.19, "hole_mass_mₑ": 2.6, "hole_masses_by_direction_mₑ": {"along a": 0.89, "at 14° from [011]": 33, "at 19° from [01−1]": "over 50"}, "hole_density_of_states_mass_mₑ": 6.2, "effective_density_of_valence_states_at_300_K_per_cm3": 3.9e+20, "valence_top_at": "zone-boundary point k = (0, 0.5, 0)", "distance_to_the_next_valence_band_eV": 0.0}, "structure": {"cell": {"a": 5.689, "b": 7.87, "c": 13.555, "alpha": 86.99, "beta": 83.24, "gamma": 86.31}, "sites": [["C", "2i", 0.0476, 0.1029, 0.2943], ["C", "2i", 0.0893, 0.5064, 0.8013], ["C", "2i", 0.1099, 0.6656, 0.3411], ["C", "2i", 0.1101, 0.5805, 0.1721], ["C", "2i", 0.0962, 0.4179, 0.6318], ["C", "2i", 0.136, 0.1157, 0.1934], ["C", "2i", 0.1582, 0.9791, 0.6827], ["C", "2i", 0.1697, 0.0258, 0.853], ["C", "2i", 0.1928, 0.5031, 0.7028], ["C", "2i", 0.2277, 0.6722, 0.2402], ["H", "2i", 0.1361, 0.1565, 0.3505], ["H", "2i", 0.1684, 0.5729, 0.8559], ["H", "2i", 0.1823, 0.4152, 0.5564], ["H", "2i", 0.1932, 0.079, 0.9945], ["H", "2i", 0.2466, 0.9967, 0.6079], ["H", "2i", 0.2979, 0.1796, 0.1699], ["H", "2i", 0.4101, 0.1149, 0.7393], ["H", "2i", 0.4171, 0.1618, 0.9042], ["O", "2i", 0.0746, 0.7697, 0.4975], ["O", "2i", 0.2262, 0.4389, 0.029], ["O", "2i", 0.2762, 0.7101, 0.0265], ["O", "2i", 0.3971, 0.8146, 0.4014], ["O", "2i", 0.4138, 0.7452, 0.2122], ["O", "2i", 0.501, 0.4115, 0.411], ["O", "2i", 0.4843, 0.6682, 0.7405], ["N", "2i", 0.0312, 0.0558, 0.1218], ["N", "2i", 0.201, 0.7548, 0.4179], ["N", "2i", 0.2128, 0.5765, 0.0687], ["N", "2i", 0.2621, 0.0436, 0.7556], ["N", "2i", 0.2763, 0.0885, 0.923], ["N", "2i", 0.4053, 0.5918, 0.6752]], "relaxed_in": "r²SCAN+rVV10", "starting_structure": "a measured one from the Crystallography Open Database"}, "ground_state": {"method": "r²SCAN+rVV10", "program": "dft", "energy_above_hull_meV_per_atom": 488, "magnetic_order": "none"}, "notes_on_the_results": {"notes": ["Holes, whose edge lies at the zone-boundary point k = (0, 0.5, 0): 0.89 mₑ along a, 33.1 at 14° from [011] and 130 at 19° from [01−1], with a harmonic mean of 2.59. Their density-of-states mass, with all bands and valleys, is 6.21 mₑ. At the edge's own wavevector, the next band lies 0.03 eV lower. Among the states within 0.1 eV of the edge, that vertical distance falls to zero.", "The remaining notes are on the crystal's structure and ground state.", "Its volume ends 7% smaller than in the measured structure from which it began. The calculation leaves out thermal and zero-point expansion.", "In our tests on crystals of molecules, so narrow a gap in r²SCAN+rVV10 was typically 25 to 40% narrower than HSE06's, which may itself be too narrow."]}, "run_times": {"this_property": ["r²SCAN+rVV10 single point with band energies, 5 runs (62 atoms, 16 k-points): from 65 s (bands at 50 k-points) to 1.9 min (bands at 296 k-points) on 16 vCPUs (Intel Xeon), summing to 7.3 min.", "BoltzTraP2, band interpolation and Boltzmann transport (62 atoms, 6 bands, 572 irreducible k-points): 5 s on 4 vCPUs (AMD EPYC).", "Together these used 1.9 vCPU-hours."]}}